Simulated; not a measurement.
{"formula": "Tl2Ni3Se4", "space_group": "Fmmm", "property": "effective masses", "method": {"name": "r²SCAN without spin–orbit coupling or phonons, as the bare bands' conductivity masses, averaged over each edge's carriers at 300 K", "program": "The DFT code and BoltzTraP2 26.3.1", "known_error": "We have no test on the edges of a gap that may lie between d levels, whose masses depend strongly on the functional."}, "notes": ["A carrier's mass is the harmonic mean over directions.", "The distance to the next band is the least at one k-point, among the states within 0.1 eV of the edge.", "Spin–orbit coupling on its heavy atoms can change the masses markedly.", "Coordinates of k are in the reciprocal axes of the conventional cell."], "caution": "Some of these results are doubtful; see the notes after them.", "structure": {"cell": {"a": 6.02, "b": 10.559, "c": 12.845}, "sites": [["Tl", "8i", 0, 0, 0.3594], ["Ni", "4a", 0, 0, 0], ["Ni", "8e", 0.25, 0.25, 0], ["Se", "16m", 0, 0.1649, 0.1193]], "relaxed_in": "r²SCAN", "starting_structure": "a calculated one from the Alexandria database"}, "values": {"electron_mass_mₑ": 0.45, "electron_masses_by_direction_mₑ": {"along c": 0.3, "along a": 0.45, "along b": 0.93}, "electron_density_of_states_mass_mₑ": 1.3, "effective_density_of_conduction_states_at_300_K_per_cm3": 3.7e+19, "conduction_bottom_at": "near k = (0.35, 1, 0.39)", "distance_to_the_next_conduction_band_eV": 0.52, "hole_mass_mₑ": 1.7, "hole_masses_by_direction_mₑ": {"along b": 1.1, "along a": 1.3, "along c": 10}, "hole_density_of_states_mass_mₑ": 3.3, "effective_density_of_valence_states_at_300_K_per_cm3": 1.5e+20, "valence_top_at": "near k = (0.64, 0, 0)", "distance_to_the_next_valence_band_eV": 0.33}, "ground_state": {"method": "r²SCAN", "program": "dft", "energy_above_hull_meV_per_atom": 9, "magnetic_order": "none"}, "notes_on_the_results": {"notes": ["HSE06 puts the conduction bottom at Γ, so the electrons' masses may differ from these.", "The gap of these bands, 0.27 eV, is well under HSE06's with spin–orbit coupling, 0.85, but HSE06 can overstate the gaps of such compounds, so either may be the nearer.", "The remaining notes are on the crystal's structure and ground state.", "Without spin–orbit coupling, a narrow gap in r²SCAN of a compound of Sb, Te, Hg or Tl can be too wide as well as too narrow."]}, "run_times": {"this_property": ["r²SCAN single point with band energies, 2 runs (9 atoms, 5×5×5 k-mesh): 13 s (bands at 2 k-points) and 29 s (bands at 57 k-points) on 4 vCPUs (Intel Xeon).", "r²SCAN single point with band energies, 5 runs (9 atoms, 5×5×5 k-mesh): from 8 s to 20 s (both of those: bands at 266 k-points) on 16 vCPUs, summing to 67 s.", "BoltzTraP2, band interpolation and Boltzmann transport (9 atoms, 4 bands, 806 irreducible k-points): 35 s on 4 vCPUs (AMD EPYC).", "Together these used 23 vCPU-minutes."]}}